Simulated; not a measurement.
{"property": "formation energy and charge levels of a defect in a 2D semiconductor or insulator", "host": "monolayer MoS₂ (2H)", "formula": "MoS2", "defect": "vanadium (V) on a site of Mo beside C on a site of S", "symbol": "V_Mo–C_S", "series": ["Atoms on a site of Mo, beside C on a site of S, in monolayer MoS₂, with what is put in changing", "Monolayers with V on the site of a cation beside C on the site of an anion, with the host changing"], "method": "Plane-wave PAW DFT in our DFT code, on a free-standing monolayer that repeats only in its plane, with no symmetry and no vibrations. r²SCAN+rVV10 made 84 rough relaxations in a cell of 48 sites at one k-point, from different sites, remade bonds, random moves and net spins, and from the lowest neutral shapes among 120 relaxations in a learned potential. The search had no starts from the learned potential PET-MAD. In 3,051 other cases its starts gave a neutral form over 0.1 eV (4% of a typical gap) below the other first starts' in 1.0%, and such a form of another defect in 2.4%. That test covered only neutral states. r²SCAN+rVV10 relaxed the lowest few at each charge in the main cell of 108 sites at Γ, and HSE06, which has no dispersion here, relaxed the lowest few of those, and each charge's shape at the next. r²SCAN+rVV10 also tried HSE06's lowest. rev-vdW-DF2 relaxed only r²SCAN+rVV10's lowest, or failing that HSE06's. Each of these three functionals has its own lattice, which is held. Forces were brought under 0.025 eV/Å. The charges from −2 to +2 were tried. The screened hybrid is a single point on HSE06's structure. It is r²SCAN with a share of exact exchange that follows the sheet's calculated screening, from 6% at short range to 100% at long range. Spin–orbit coupling is only in the values that name it, which are single points with any moment along the normal. Each listed charge's lowest state in the main cell was tested by our DFT code's search for lower electronic states. A charged cell is corrected to a lone defect by our own form of the dielectric-slab correction (after Komsa and others, Phys. Rev. X 4, 031044), with r²SCAN+rVV10's static polarisabilities and the far atoms' potentials.", "lab_check_and_known_error": "This kind missed its lab check for levels, sites and ionisation energies, and passed it for the type of doping. The levels were measured by tunnelling in Mo and W dichalcogenides on substrates, while these sheets are free, and are themselves uncertain by 0.1 to 0.35 eV. With spin–orbit shifts added, HSE06's one-electron levels missed 21 measured depths by 0.30 eV on average (14% of the gap, against a mark of 10%), mostly by being shallower, and ordered 87% of clearly different pairs rightly. Its charge transition levels missed 12 by 0.29 eV (15%), the screened hybrid's by 0.27 (14%), and both ordered only 55% rightly. HSE06 had the measured type of doping in 24 of 26 cases, and the site, shape or spin in 10 of 14, some of them measured on thicker crystals, and two hosts' ionisation energies missed by 3% on average. Before doubtful measurements were set aside those were 25 of 29, 10 of 15 and, for three hosts, 6%. No formation energy was checked against a measurement. In r²SCAN+rVV10, and mostly in Mo and W dichalcogenides, a cell about twice as large moved formation energies and levels by 0.02 eV on average (under 1% of the mean energy or gap), though a shallow carrier's can move by 0.2. In that functional VASP repeated 49 formation energies to 0.02 eV on average (0.7% of their mean size), and 99 levels to under 0.01 eV (0.3% of the gap). In 59 cases from across this kind, a search with three times the starts found an HSE06 state that was over 0.1 eV lower (4% of a typical gap) at 10 of 195 charges, by up to 0.85 eV, though at none in a Mo or W dichalcogenide.", "definitions": "A defect counts as named while its guests stay near their sites and no other atom leaves its own by most of a bond. Other defects of the same atoms, such as swaps, weren't searched in full. Charge transition levels are thermodynamic, between the lowest shapes and spins found at each charge, and include the weakly screened energy of charging a sheet in vacuum. Of the band gaps, only the screened hybrid's and G₀W₀'s have that energy too, so a level just beyond another method's edge (a negative depth) can be inside a free sheet's gap. The screened hybrid's depths can be a few tenths of an eV too large, as its gap is mostly wider than G₀W₀'s and lacks spin–orbit coupling. A substrate or a dielectric would narrow the gap, and make donors and acceptors shallower. A carrier spreads over the cell if its mean weight on the outer half of the atoms is over 60% of that on all. A charge that is only such a carrier isn't counted, and a method that doesn't hold a charge has no value for its levels. A defect that is positive at mid-gap acts as a donor, and one that is negative as an acceptor, while a neutral one may still be a deep trap. There two charges are given where a level lies within 0.1 eV, and a neutral defect's spread carrier counts as given up. The screening length is 2π times the in-plane polarisability. One-electron levels are Kohn–Sham eigenvalues above that method's valence band, aligned by the far atoms with no charge correction. They're among the ten bands on either side of the last filled one, less those that spread over the cell. Without spin or spin–orbit coupling each holds two electrons. HSE06's solid reservoirs have r²SCAN+rVV10's cells, which are scaled to its own minimum unless they hold layers, chains or molecules. In a limit that is rich in one of the host's elements, the monolayer sets the other's, and no further compound is considered. A method in which the monolayer is unstable against its elements has no such limits. Heights count from the bent sheet, and nearest atoms are in Å from the defect's middle, with z along the normal. Moments are Hirshfeld's. A small v is a vacancy.", "notes": ["HSE06 suits metals poorly, so its formation energies that rest on metallic vanadium are less sure, though the levels don't rest on that. In HSE06, r²SCAN+rVV10 and rev-vdW-DF2 that metal has a cohesion of about 3.5, 4.9 and 5.6 eV an atom.", "In HSE06 the level to the charge +2 lies well inside the valence band, and isn't listed.", "In HSE06 the level to the charge -2 lies well inside the conduction band, and isn't listed.", "In HSE06 the charge +1 is stable over less than 0.15 eV, which is within the method's error."], "host_values": {"lattice_constants_Å": {"HSE06": [3.15], "r²SCAN+rVV10": [3.172], "rev-vdW-DF2": [3.17]}, "bonds_in_HSE06_Å": {"Mo–S": [2.39]}, "band_gap_eV": {"HSE06": 2.22, "screened hybrid": 2.75, "r²SCAN+rVV10": 1.77, "rev-vdW-DF2": 1.73, "r²SCAN+rVV10 with spin–orbit coupling": 1.73, "G₀W₀ from r²SCAN, on HSE06's structure": 2.49}, "valence_band_from_the_vacuum_eV": {"HSE06": -6.38, "screened hybrid": -6.66, "r²SCAN+rVV10": -6.16, "rev-vdW-DF2": -6.16, "r²SCAN+rVV10 with spin–orbit coupling": -6.12}, "static_screening_length_in_r²SCAN+rVV10_Å": 42.2, "formation_energy_eV_per_formula_unit": {"HSE06": -2.92, "r²SCAN+rVV10": -2.78, "rev-vdW-DF2": -2.68}}, "formation_energy_when_neutral_eV": {"from non-magnetic bcc V, graphite, bcc Mo and α-S": {"HSE06": 3.85, "r²SCAN+rVV10": 3.81, "rev-vdW-DF2": 3.83}, "on the two limits": "They are lower bounds, since a guest's own compounds with the host's elements may form first, which can raise them by several eV.", "Mo-rich, with V from non-magnetic bcc V and C from graphite": {"HSE06": 2.39, "r²SCAN+rVV10": 2.42, "rev-vdW-DF2": 2.49}, "S-rich, with V from non-magnetic bcc V and C from graphite": {"HSE06": 0.93, "r²SCAN+rVV10": 1.03, "rev-vdW-DF2": 1.16}}, "energy_to_part_it_into_its_two_neutral_defects_eV": {"HSE06": 0.42, "r²SCAN+rVV10": 0.29, "rev-vdW-DF2": 0.21}, "charge_with_the_Fermi_level_at_mid_gap": {"HSE06": "-1", "screened hybrid": "-1", "r²SCAN+rVV10": "0 or -1", "rev-vdW-DF2": "-1"}, "charges_stable_within_the_gap": {"HSE06": [1, 0, -1], "screened hybrid": [1, 0, -1]}, "charge_transition_levels": [{"transition": "(+1/0)", "from_the_vacuum_eV": {"HSE06": -6.34, "screened hybrid": -6.33, "r²SCAN+rVV10": -6.3, "rev-vdW-DF2": -6.35, "r²SCAN+rVV10 with spin–orbit coupling": -6.3}, "above_the_valence_band_eV": {"HSE06": 0.04, "screened hybrid": 0.33, "r²SCAN+rVV10": -0.14, "rev-vdW-DF2": -0.19, "r²SCAN+rVV10 with spin–orbit coupling": -0.17}, "below_the_conduction_band_eV": {"HSE06": 2.19, "screened hybrid": 2.43, "r²SCAN+rVV10": 1.91, "rev-vdW-DF2": 1.92, "r²SCAN+rVV10 with spin–orbit coupling": 1.9}}, {"transition": "(0/-1)", "from_the_vacuum_eV": {"HSE06": -5.38, "screened hybrid": -5.38, "r²SCAN+rVV10": -5.37, "rev-vdW-DF2": -5.45, "r²SCAN+rVV10 with spin–orbit coupling": -5.36}, "above_the_valence_band_eV": {"HSE06": 1.0, "screened hybrid": 1.27, "r²SCAN+rVV10": 0.79, "rev-vdW-DF2": 0.71, "r²SCAN+rVV10 with spin–orbit coupling": 0.76}, "below_the_conduction_band_eV": {"HSE06": 1.22, "screened hybrid": 1.48, "r²SCAN+rVV10": 0.97, "rev-vdW-DF2": 1.02, "r²SCAN+rVV10 with spin–orbit coupling": 0.97}}], "agreement_of_the_methods": "HSE06, r²SCAN+rVV10 and rev-vdW-DF2 agree on the sign of the formation energy from the elements, and span 0.04 eV, or 1% of the largest. HSE06, screened hybrid, r²SCAN+rVV10 and rev-vdW-DF2 agree on its charge at mid-gap, though a level lies close to there. From the vacuum, the 4 functionals' (+1/0) levels span 0.05 eV, or 2% of HSE06's gap. From the vacuum, the 4 functionals' (0/-1) levels span 0.08 eV, or 4% of HSE06's gap.", "states": [{"charge": 1, "method": "HSE06", "net_spin_μB": 2, "structure": "One V lies 0.07 Å along the normal and 0.13 Å sideways from a site of Mo, with 1 C at 1.93 Å, 5 S at 2.33 (×4) and 2.39 Å and 6 Mo at 3.06 (×2), 3.17 (×2) and 3.36 (×2) Å. One C lies 1.10 Å inwards and 0.09 Å sideways from a site of S, with 1 V at 1.93 Å, 1 S at 1.96 Å and 2 Mo at 2.03 Å. The two sites are 2.39 Å apart. The V and the C are 1.93 Å apart.", "largest_moments_μB": ["V 0.72", "Mo 0.32", "Mo 0.31", "Mo 0.20", "Mo 0.20"], "Bader_charges_e": ["V +1.50", "C -0.91"], "one_electron_levels_in_the_gap_eV": {"HSE06": ["1.55: up, empty, 51% on Mo, 25% on V, 20% on S", "1.87: up, empty, 68% on Mo, 20% on S, 11% on V", "0.68: down, empty, 60% on Mo, 29% on S, 7% on V", "0.74: down, empty, 53% on Mo, 30% on S, 12% on V, 5% on C"], "r²SCAN+rVV10 with spin–orbit coupling": ["0.25: empty", "0.30: empty", "1.21: empty", "1.42: empty", "1.68: empty"]}, "charge_correction_eV": 0.76, "nearest_atoms": ["V 0.00 -1.27 -0.13", "C 0.00 0.59 0.39", "S 0.00 0.64 -1.57", "Mo 1.64 1.66 -0.14", "Mo -1.64 1.66 -0.14", "S 1.54 -2.02 1.45", "S -1.54 -2.02 1.45", "S 1.60 -2.09 -1.60", "S -1.60 -2.09 -1.60", "Mo 1.58 -3.89 -0.03", "Mo -1.58 -3.89 -0.03", "S 3.10 0.69 1.48", "S -3.10 0.68 1.48", "S -1.56 3.38 1.48", "S 1.56 3.38 1.48", "Mo 3.16 -1.15 -0.05", "Mo -3.17 -1.15 -0.05"], "next_states_found": [{"higher_by_eV": {"HSE06": 0.06}, "net_spin_μB": 0, "structure": "One V lies 0.05 Å along the normal and 0.12 Å sideways from a site of Mo, with 1 C at 1.92 Å, 5 S at 2.33 (×2), 2.34 (×2) and 2.40 Å and 6 Mo at 3.06 (×2), 3.16, 3.18, 3.34 and 3.36 Å. One C lies 1.12 Å inwards and 0.09 Å sideways from a site of S, with 1 V at 1.92 Å, 1 S at 1.94 Å and 2 Mo at 2.02 Å. The two sites are 2.38 Å apart. The V and the C are 1.92 Å apart. Its moments are opposed (a broken-symmetry state), so this isn't a true gap between multiplets."}]}, {"charge": 0, "method": "HSE06", "net_spin_μB": 1, "structure": "One V lies 0.06 Å along the normal and 0.09 Å sideways from a site of Mo, with 1 C at 1.98 Å, 5 S at 2.33 (×4) and 2.36 Å and 6 Mo at 3.08 (×2), 3.17 (×2) and 3.29 (×2) Å. One C lies 1.05 Å inwards from a site of S, with 1 V at 1.98 Å, 1 S at 2.00 Å and 2 Mo at 2.00 Å. The two sites are 2.38 Å apart. The V and the C are 1.98 Å apart.", "largest_moments_μB": ["V 0.62", "Mo 0.09", "Mo 0.07"], "Bader_charges_e": ["V +1.49", "C -0.89"], "one_electron_levels_in_the_gap_eV": {"HSE06": ["0.11: up, filled, 62% on Mo, 27% on S, 8% on V", "1.88: up, empty, 56% on Mo, 23% on V, 18% on S", "0.16: down, filled, 63% on Mo, 28% on S, 7% on V", "0.90: down, empty, 54% on Mo, 27% on S, 12% on V, 7% on C"], "r²SCAN+rVV10 with spin–orbit coupling": ["0.02: filled", "0.08: filled", "0.12: filled", "0.47: empty", "1.48: empty"]}, "nearest_atoms": ["V 0.00 -0.95 -0.11", "C 0.00 0.95 0.43", "Mo 1.66 1.90 -0.14", "S 0.00 0.91 -1.56", "Mo -1.66 1.90 -0.14", "S 1.54 -1.71 1.45", "S -1.54 -1.71 1.45", "S -1.59 -1.80 -1.59", "S 1.59 -1.80 -1.59", "Mo -1.59 -3.58 -0.03", "Mo 1.59 -3.58 -0.03", "S -1.56 3.64 1.48", "S 1.56 3.64 1.48", "S 3.12 0.97 1.49", "S -3.13 0.97 1.50", "Mo -3.17 -0.84 -0.06", "Mo 3.17 -0.84 -0.06", "Mo 0.00 4.58 -0.06"]}, {"charge": -1, "method": "HSE06", "net_spin_μB": 0, "structure": "One V lies 0.07 Å along the normal and 0.11 Å sideways from a site of Mo, with 1 C at 1.93 Å, 5 S at 2.31 (×4) and 2.35 Å and 6 Mo at 3.07 (×2), 3.15 (×2) and 3.29 (×2) Å. One C lies 1.00 Å inwards and 0.10 Å sideways from a site of S, with 1 V at 1.93 Å, 2 Mo at 2.03 Å and 1 S at 2.06 Å. The two sites are 2.39 Å apart. The V and the C are 1.92 Å apart.", "Bader_charges_e": ["V +1.50", "C -0.88"], "one_electron_levels_in_the_gap_eV": {"HSE06": ["0.33 (×2): filled, 53% on Mo, 29% on S, 14% on V, 5% on C"], "r²SCAN+rVV10 with spin–orbit coupling": ["0.29 (×2): filled", "0.34 (×2): filled"]}, "charge_correction_eV": 0.75, "nearest_atoms": ["V 0.00 -0.91 -0.13", "C 0.00 0.91 0.49", "Mo -1.64 1.94 -0.13", "Mo 1.64 1.94 -0.13", "S 0.00 0.94 -1.56", "S 1.51 -1.66 1.46", "S -1.51 -1.66 1.46", "S 1.57 -1.75 -1.61", "S -1.57 -1.75 -1.61", "Mo 1.59 -3.54 -0.03", "Mo -1.59 -3.54 -0.03", "S -1.56 3.69 1.48", "S 1.56 3.69 1.48", "S 3.10 1.01 1.49", "S -3.10 1.01 1.49", "Mo 3.14 -0.79 -0.06", "Mo -3.15 -0.79 -0.06"]}], "lowest_neutral_shapes_of_the_search": [{"method": "r²SCAN+rVV10, roughly, in the small cell", "above_the_lowest_eV": 0.0, "net_spin_μB": 1, "structure": "One V lies 0.05 Å along the normal and 0.09 Å sideways from a site of Mo, with 1 C at 1.98 Å, 5 S at 2.33 (×2), 2.34 (×2) and 2.37 Å and 6 Mo at 3.10 (×2), 3.16, 3.20, 3.30 and 3.33 Å. One C lies 1.04 Å inwards from a site of S, with 1 V at 1.98 Å, 2 Mo at 2.00 and 2.03 Å and 1 S at 2.02 Å. The two sites are 2.41 Å apart. The V and the C are 1.98 Å apart."}, {"method": "r²SCAN+rVV10, roughly, in the small cell", "above_the_lowest_eV": 1.75, "net_spin_μB": 1, "structure": "One V lies 0.20 Å along the normal and 0.23 Å sideways from a site of Mo, with 1 C at 1.90 Å, 5 S at 2.29, 2.33 (×2), 2.39 and 2.45 Å and 6 Mo at 2.99 (×2), 3.12, 3.27, 3.32 and 3.39 Å. One C lies 0.65 Å inwards and 1.23 Å sideways from a site of S, with 1 S at 1.80 Å, 1 V at 1.90 Å and 2 Mo at 2.06 and 2.63 Å. From it, that site's other neighbours are 1 Mo at 3.20 Å. The two sites are 2.40 Å apart. The V and the C are 1.90 Å apart."}, {"method": "r²SCAN+rVV10, roughly, in the small cell", "above_the_lowest_eV": 2.09, "net_spin_μB": 1, "structure": "One V lies 0.08 Å along the normal and 0.05 Å sideways from a site of Mo, with 5 S at 2.28, 2.32 (×3) and 2.35 Å and 6 Mo at 3.08, 3.17 (×3), 3.27 and 3.38 Å. One C lies 0.75 Å inwards and 1.35 Å sideways from a site of S, with 1 S at 1.81 Å and 3 Mo at 1.96, 2.06 and 2.48 Å. The two sites are 2.40 Å apart. The V and the C are 3.32 Å apart."}], "run_times": ["r²SCAN+rVV10 single point in our DFT code (48 atoms): 16 s on 4 vCPUs (AMD EPYC).", "r²SCAN+rVV10 rough relaxations of the search, up to eight in turn, in our DFT code, 17 runs (48 atoms): 99 to 1,317 s each on 4 vCPUs (AMD EPYC 9755).", "relaxations with a learned potential, and not DFT (48 atoms): 3 s on one shared H100.", "r²SCAN+rVV10 single point in our DFT code, 7 runs (108 atoms): 25 to 278 s each on 16 vCPUs (AMD EPYC, AMD EPYC 9755, Intel Xeon 6975P-C, Intel Xeon Platinum 8488C).", "r²SCAN+rVV10 relaxation in our DFT code, 7 runs (108 atoms): 72 to 209 s each on 16 vCPUs (AMD EPYC 9755).", "HSE06 single point in our DFT code (108 atoms): 13 s on one H200.", "HSE06 relaxation in our DFT code, 9 runs (108 atoms): 13 to 29 s each on one H100.", "HSE06 search for a lower electronic state in our DFT code, 5 runs (108 atoms): 39 to 49 s each on one H100.", "r²SCAN+rVV10 search for a lower electronic state in our DFT code, 6 runs (108 atoms): 333 to 805 s each on 16 vCPUs (AMD EPYC 9755, Intel Xeon 6975P-C).", "screened hybrid single point in our DFT code (108 atoms): 22 s on one H200.", "screened hybrid single point with a search for a lower electronic state in our DFT code, 5 runs (108 atoms): 42 to 83 s each on one H100.", "rev-vdW-DF2 single point in our DFT code (108 atoms): 21 s on 16 vCPUs (AMD EPYC).", "rev-vdW-DF2 relaxation with a search for a lower electronic state in our DFT code, 5 runs (108 atoms): 106 to 258 s each on 16 vCPUs (AMD EPYC 9755).", "r²SCAN+rVV10 spin–orbit single point in our DFT code (108 atoms): 10 s on one H200.", "r²SCAN+rVV10 spin–orbit single point with a search for a lower electronic state in our DFT code, 5 runs (108 atoms): 20 to 29 s each on one H100."]}